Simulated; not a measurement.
{"formula": "ZnGeP2", "space_group": "I-42d", "property": "an insulator's onset of absorption, refractive index and limiting solar efficiency", "method": {"name": "an absorption spectrum, starting from the crystal as relaxed in r²SCAN", "program": "dft", "settings": {"gap": "own", "wavelength": 589, "thickness": 500}, "run_in": "r²SCAN", "by_quantity": ["optical gap: r²SCAN with independent particles and r²SCAN's gap, where absorption reaches 1 per μm; by direct transitions alone, 0.54 eV above the indirect gap", "birefringence: r²SCAN with independent particles and r²SCAN's gap, at long wavelengths; in size", "electronic permittivity: r²SCAN with independent particles and r²SCAN's gap; a mean over directions", "refractive index: r²SCAN with independent particles and r²SCAN's gap, at long wavelengths; a mean over directions"], "in_general": "Direct transitions are summed as independent particles, usually on r²SCAN's bands, and all are moved by one shift, to the chosen method's least direct gap. Excitons, local fields, phonons and spin–orbit coupling are left out. Abbe numbers are typically a quarter too high, and absorption near the edge is often only half the measured. The DFT code gives the shifted dielectric function and the gap's transitions, from few k-points, since it interpolates by k·p theory. Our own scripts work out the absorption, indices, Kane energy and a film's limiting efficiency under NREL's ASTM G173 spectrum."}, "structure": {"cell": {"a": 5.447, "c": 10.73}, "sites": [["Zn", "4a", 0, 0, 0], ["Ge", "4b", 0, 0, 0.5], ["P", "8d", 0.2542, 0.25, 0.125]], "relaxed_in": "r²SCAN", "starting_structure": "a measured one from the Crystallography Open Database"}, "values": {"photon_energy_at_which_absorption_reaches_1_per_μm_in_eV": "1.97 (by direct transitions alone, 0.54 eV above the indirect gap)", "height_of_the_onset_of_absorption_above_the_band_gap_in_eV": 0.54, "Kane_energy_of_the_transition_across_the_least_direct_gap_in_eV": 0.0, "spread_of_the_onset_of_absorption_between_polarisations_in_eV": 0.07, "absorption_coefficient_at_589_nm_in_per_μm": 2.23, "limiting_solar_efficiency_of_a_film_500_nm_thick_in_%": 15.9, "refractive_index_at_589_nm": 4.04, "refractive_index_at_589_nm_if_that_lies_below_the_direct_gap": null, "long-wave_refractive_index_by_independent_particles": 3.29, "electronic_permittivity_by_independent_particles": 10.82, "birefringence_at_589_nm": 0.078, "birefringence_at_589_nm_if_that_lies_below_the_direct_gap": null, "long-wave_birefringence_by_independent_particles": 0.025, "Abbe_number": null}, "notes_on_the_results": {"notes": ["Optical spectrum by independent particles, in the DFT code with r²SCAN, without excitons, local fields, phonons or spin–orbit coupling. The least direct gap is the same as in r²SCAN, 1.63 eV. The band gap in r²SCAN is 1.43 eV, and without phonons nothing is absorbed between the two.", "The transition across r²SCAN's least direct gap, at Γ, is forbidden or nearly so: its Kane energy 2|p|²/m is under 0.01 eV. The first one at that point whose mean Kane energy is 1 eV or more lies 0.23 eV higher.", "Averaged over polarisations, absorption reaches 1 per μm (10⁴ cm⁻¹) at 1.97 eV, which is 0.54 eV above the band gap of 1.43 eV, and 10 per μm at 2.38 eV. At 589 nm (2.10 eV) it is 2.2 per μm. Direct absorption that is under 1 per μm, but can still matter in a thick piece, begins at the least direct gap of 1.63 eV.", "The polarisations' onsets lie close together: their spread, from where one reaches 1 per μm to where all do, is 0.07 eV.", "Up to 9 eV, the mean ε₂ has a peak of 18 at 4.4 eV.", "With the ions held, the mean permittivity is 10.82 in the static limit, for a long-wave index of 3.29 and a birefringence of 0.025. At 589 nm the mean refractive index is 4.04 (4.01 across c and 4.09 along c), with a birefringence of 0.078. That photon's energy lies above the direct gap, so the index there is the real part of a complex one, and can change fast with the wavelength. The mean index rises by 0.6167 from 656 to 486 nm, for an Abbe number of 4.9, which doesn't count, since the crystal absorbs at or near those wavelengths.", "Sunlight (AM1.5G) offers 31.6 mA/cm² above the band gap of 1.43 eV, of which a film 500 nm thick on a mirror, with no reflection at its front, absorbs 15.5 by direct transitions. With only the radiative loss of a perfect absorber with that gap, the film's efficiency would be 15.9%."]}, "run_times": {"this_calculation": ["r²SCAN single point with independent-particle optics, 2 runs (8 atoms, 5×5×5 k-mesh): 7 s (1 k-point for the optics, 14 empty bands) and 45 s (32 empty bands) on 4 vCPUs (Intel Xeon)."]}}